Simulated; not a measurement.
{"material": "amorphous SiO₂/largely crystalline HfO₂ with an oxide layer of 50% Nb and 50% Zr", "family": "dipole layers between amorphous silica and largely crystalline hafnia", "design": {"dopant": "Nb", "codopant": "Zr", "share": 50}, "added_cations_1e14_per_cm2": {"Nb": 3.63, "Zr": 3.63}, "method": "Learned potentials made this structure. NEP89 quenched the two films, and PET-MAD relaxed them, and then, with every mass set to 25 u, melted the middle of the stack at 5000 K, held it at 3200 K for 4.5 ps, cooled it to 1400 K in 9 ps and then to 100 K, and relaxed it. r²SCAN at 500 eV (PAW, Γ point, dipole correction) then relaxed it for up to 12 steps, towards 0.12 eV/Å. Atoms tagged 0 stayed where the potentials put them, and those tagged 2 moved as one body. The undoped stacks' and crystalline oxides' values were calculated beforehand in the DFT code, with the same PAW files. A threshold shift is the vacuum step of a blank, which is the same stack with a layer of HfO₂, less this stack's.", "check_against_measurements": "This method missed its check: for six elements, differences between mean shifts were 0.32 V off, where 0.25 was allowed and predicting no change gives 0.44. That supports a large change's direction, and not its size. The other quantities are unchecked. No measured shift was compared for Nb. No measured shift was compared for Zr.", "limits": "There is no silicon channel, gate metal or fixed charge, and the layer was put at the interface by hand. The potentials have no explicit long-range electrostatics. PET-MAD's energies favour large dipoles more than r²SCAN's do, so it probably exaggerates differences between layers. The slab's free faces can set its gap. The melt's height is fixed by an assumed volume for each oxide, which the added thickness mostly repeats.", "note": "This is one small glass. Its step scatters from glass to glass by 0.6 to 1.2 V, depending on the layer, so only the mean of many is a prediction. A state's shares are as the DFT code divides it among the atoms, and another division would give other shares.", "zero_of_the_shifts": "The blank only adds HfO₂ to HfO₂, which should shift nothing, yet its vacuum step lies 0.26 ± 0.05 V from that of the stack with no layer, for an unknown cause. So the zero of these shifts is unsure by about that much, and those from the blank were mostly more negative than the measured ones. This layer's mean shift is negative from the blank and positive from the stack with no layer, so the calculation doesn't show which way it moves a threshold.", "threshold_shift_of_all_cells_V": {"mean": -0.132, "standard_error": 0.067, "cells": 126, "mean_from_the_stack_with_no_layer": 0.133}, "r2SCAN": {"vacuum_step_hafnia_less_silica_eV": -2.16, "slab_gap_eV": 2.714, "highest_filled_state_shares": {"O": 0.93, "Si": 0.07, "Hf": 0.0, "Nb": 0.0, "Zr": 0.0}, "lowest_empty_state_shares": {"O": 0.34, "Si": 0.0, "Hf": 0.05, "Nb": 0.57, "Zr": 0.03}, "threshold_shift_V": 1.393, "largest_force_left_eV_per_angstrom": 0.087, "dopants": {"Nb": {"effective_coordination_number": 4.75, "oxygen_bond_angstrom": 1.93, "share_of_its_oxygens_on_Si": 0.22, "share_of_its_oxygens_on_Hf": 0.7}, "Zr": {"effective_coordination_number": 5.89, "oxygen_bond_angstrom": 2.108, "share_of_its_oxygens_on_Si": 0.29, "share_of_its_oxygens_on_Hf": 0.67}}, "Si_O_Si_bridges": 41, "oxygens_on_one_Si": 13, "O_O_bonds": 0}, "structure_from_the_learned_potentials": {"cell_angstrom": [10.5, 10.5, 30.0], "elements": "O Si Si O O Si Si O O Si O O O O O O Si Si O O O O O Si O O O O O Si O O Si Si Si O O O O O Si O Si O O Si O Si O O O O O O Si Si Si O Si O Si O O O O O Si Si Si O O O O O Hf O O O O O Hf O Hf O Hf O O O O Hf O O O O O Hf O Hf Hf O Hf O O Hf Hf O O O O Hf O O Hf O O Hf Hf O Hf Hf O Hf Hf O O O Hf O O O O Hf O Hf O O Hf Hf O O O O O O O O Nb Zr O O O O Zr O O O Nb O O O O Zr O O O Zr Nb O Nb O", "tags": "10001001011011011111001100001111101001110010110010011001110010110010011122221221212122121122222112222121121211221221121211111121211221122211111111111111111111111111111111", "positions_angstrom": [[0.715, 3.427, 10.894], [0.858, 0.258, 6.824], [0.683, 7.931, 6.477], [0.767, 7.976, 8.107], [9.887, 2.266, 13.106], [5.648, 7.048, 6.731], [1.409, 3.101, 6.89], [5.715, 10.449, 12.194], [6.904, 7.275, 5.679], [3.144, 2.674, 12.712], [2.884, 7.712, 12.653], [8.52, 2.298, 8.352], [3.144, 4.26, 13.079], [5.574, 1.433, 16.989], [2.857, 6.079, 8.196], [4.492, 1.966, 13.281], [0.503, 1.963, 14.247], [5.294, 0.612, 13.615], [1.705, 6.472, 10.597], [10.424, 9.482, 12.893], [10.346, 3.455, 6.631], [1.143, 9.414, 5.943], [1.927, 1.973, 13.531], [9.805, 9.99, 11.489], [4.306, 6.373, 6.075], [8.108, 4.556, 7.13], [7.948, 8.412, 7.764], [8.141, 2.042, 5.879], [8.193, 10.098, 11.631], [7.695, 2.636, 9.724], [9.187, 6.614, 11.846], [2.125, 9.05, 10.299], [6.771, 10.478, 10.978], [8.178, 8.204, 6.143], [6.882, 1.551, 16.056], [1.36, 10.481, 8.347], [1.685, 6.778, 5.949], [2.92, 2.206, 11.132], [6.405, 9.429, 9.783], [0.413, 0.605, 15.152], [8.206, 0.493, 6.432], [6.148, 6.028, 7.879], [10.077, 2.444, 11.499], [6.993, 0.261, 7.527], [8.854, 4.913, 13.89], [2.677, 7.746, 11.078], [1.627, 2.932, 8.477], [8.802, 3.104, 6.956], [10.069, 9.134, 10.121], [5.395, 8.51, 7.46], [6.852, 3.969, 9.382], [8.687, 3.042, 10.938], [3.999, 7.07, 10.319], [9.749, 0.4, 6.947], [2.838, 5.842, 6.602], [2.099, 3.153, 10.063], [7.876, 6.232, 11.017], [6.496, 6.08, 11.621], [6.639, 9.308, 8.196], [1.596, 1.596, 6.256], [9.659, 6.241, 13.351], [2.412, 4.269, 6.317], [6.57, 0.928, 14.583], [6.779, 1.432, 10.251], [9.667, 7.594, 5.953], [8.064, 9.692, 5.438], [3.0, 5.904, 9.755], [0.899, 9.18, 9.198], [7.376, 5.182, 8.448], [8.307, 6.064, 9.465], [2.185, 5.488, 15.968], [3.187, 4.348, 10.013], [4.545, 6.632, 22.751], [4.215, 8.382, 24.562], [3.066, 10.132, 24.136], [7.024, 4.882, 24.516], [8.45, 4.841, 20.666], [9.468, 8.385, 24.559], [7.066, 10.136, 22.556], [3.712, 2.757, 19.915], [0.403, 1.382, 23.029], [0.253, 3.226, 15.258], [5.659, 4.881, 23.037], [9.508, 8.545, 16.759], [3.069, 3.132, 24.133], [1.772, 4.888, 24.512], [3.728, 4.098, 17.712], [7.072, 6.626, 22.554], [5.536, 10.062, 19.097], [9.2, 1.117, 18.5], [4.542, 3.132, 22.743], [4.541, 10.135, 22.751], [9.794, 6.636, 22.746], [1.77, 1.382, 24.502], [9.467, 4.888, 24.562], [1.764, 10.112, 20.375], [3.142, 8.578, 20.149], [8.322, 6.632, 24.139], [5.658, 1.384, 23.041], [9.465, 1.378, 24.557], [8.321, 3.133, 24.144], [2.632, 1.946, 16.331], [1.817, 3.136, 22.55], [1.955, 3.317, 20.512], [7.116, 10.01, 20.44], [7.073, 3.133, 22.558], [2.877, 0.518, 18.757], [9.793, 3.136, 22.754], [1.035, 1.483, 20.861], [9.834, 4.876, 19.096], [9.787, 10.132, 22.741], [7.026, 8.382, 24.508], [7.889, 7.593, 16.151], [1.817, 10.129, 22.549], [1.822, 6.632, 22.549], [7.335, 3.101, 20.452], [9.682, 8.377, 19.075], [4.212, 1.387, 24.562], [4.867, 8.116, 18.854], [3.069, 6.631, 24.137], [3.403, 6.564, 18.589], [4.881, 1.455, 18.867], [7.286, 6.517, 20.468], [8.693, 6.587, 18.796], [0.61, 5.046, 20.849], [0.325, 10.183, 18.922], [0.408, 4.886, 23.035], [5.877, 8.22, 20.81], [1.774, 8.384, 24.506], [1.224, 3.972, 18.761], [0.621, 8.396, 20.813], [8.321, 10.132, 24.138], [7.023, 1.386, 24.517], [2.218, 7.348, 16.911], [5.856, 6.281, 18.981], [4.214, 4.878, 24.556], [0.407, 8.386, 23.031], [5.655, 8.384, 23.037], [0.881, 7.042, 18.554], [5.89, 1.383, 20.826], [3.221, 5.074, 20.59], [7.761, 5.645, 16.255], [6.212, 8.166, 17.164], [10.109, 4.772, 17.021], [8.257, 9.789, 18.768], [3.797, 8.657, 17.133], [1.701, 0.615, 17.188], [1.66, 3.765, 16.8], [5.921, 4.787, 20.965], [10.378, 0.943, 10.995], [0.396, 1.868, 17.612], [8.814, 3.148, 18.856], [0.136, 9.017, 14.897], [0.687, 5.818, 13.322], [4.418, 10.009, 14.469], [1.556, 7.682, 14.975], [5.016, 8.509, 15.488], [4.15, 6.987, 15.047], [6.009, 3.269, 18.922], [8.414, 8.28, 20.699], [1.432, 9.327, 16.68], [2.074, 6.773, 20.284], [8.186, 0.973, 16.811], [8.356, 1.236, 20.392], [6.704, 8.315, 14.72], [2.571, 6.08, 13.811], [8.835, 4.27, 15.643], [7.436, 3.067, 15.705], [4.581, 4.707, 19.186], [9.278, 7.414, 14.434]]}, "structure_after_r2SCAN": {"cell_angstrom": [10.5, 10.5, 30.0], "elements": "O Si Si O O Si Si O O Si O O O O O O Si Si O O O O O Si O O O O O Si O O Si Si Si O O O O O Si O Si O O Si O Si O O O O O O Si Si Si O Si O Si O O O O O Si Si Si O O O O O Hf O O O O O Hf O Hf O Hf O O O O Hf O O O O O Hf O Hf Hf O Hf O O Hf Hf O O O O Hf O O Hf O O Hf Hf O Hf Hf O Hf Hf O O O Hf O O O O Hf O Hf O O Hf Hf O O O O O O O O Nb Zr O O O O Zr O O O Nb O O O O Zr O O O Zr Nb O Nb O", "tags": "10001001011011011111001100001111101001110010110010011001110010110010011122221221212122121122222112222121121211221221121211111121211221122211111111111111111111111111111111", "positions_angstrom": [[0.771, 3.479, 10.871], [0.858, 0.258, 6.824], [0.683, 7.931, 6.477], [0.767, 7.976, 8.107], [9.909, 2.278, 13.006], [5.648, 7.048, 6.731], [1.409, 3.101, 6.89], [5.689, 10.491, 12.129], [6.904, 7.275, 5.679], [3.2, 2.77, 12.648], [3.073, 7.818, 12.609], [8.52, 2.298, 8.352], [3.162, 4.358, 13.005], [5.616, 1.726, 16.795], [2.857, 6.079, 8.196], [4.571, 2.103, 13.22], [0.544, 2.092, 14.137], [5.312, 0.711, 13.524], [1.835, 6.481, 10.669], [10.426, 9.621, 12.821], [10.346, 3.455, 6.631], [1.143, 9.414, 5.943], [1.982, 2.062, 13.457], [9.793, 10.07, 11.413], [4.306, 6.373, 6.075], [8.108, 4.556, 7.13], [7.948, 8.412, 7.764], [8.141, 2.042, 5.879], [8.19, 10.16, 11.605], [7.703, 2.655, 9.713], [9.204, 6.875, 11.737], [2.129, 9.061, 10.29], [6.768, 10.505, 10.94], [8.178, 8.204, 6.143], [6.906, 1.782, 15.843], [1.36, 10.481, 8.347], [1.685, 6.778, 5.949], [2.975, 2.244, 11.088], [6.416, 9.425, 9.781], [0.462, 0.774, 15.1], [8.206, 0.493, 6.432], [6.148, 6.028, 7.879], [10.105, 2.495, 11.406], [6.993, 0.261, 7.527], [8.846, 5.077, 13.664], [2.794, 7.8, 11.041], [1.627, 2.932, 8.477], [8.802, 3.104, 6.956], [10.057, 9.155, 10.094], [5.395, 8.51, 7.46], [6.852, 3.969, 9.382], [8.711, 3.098, 10.892], [4.076, 7.134, 10.222], [9.749, 0.4, 6.947], [2.838, 5.842, 6.602], [2.148, 3.193, 10.027], [7.897, 6.441, 10.923], [6.514, 6.34, 11.523], [6.639, 9.308, 8.196], [1.596, 1.596, 6.256], [9.667, 6.43, 13.222], [2.412, 4.269, 6.317], [6.621, 0.915, 14.486], [6.782, 1.457, 10.23], [9.667, 7.594, 5.953], [8.064, 9.692, 5.438], [3.077, 5.931, 9.743], [0.899, 9.18, 9.198], [7.376, 5.182, 8.448], [8.342, 6.075, 9.415], [2.087, 5.674, 15.77], [3.261, 4.369, 9.98], [4.54, 6.993, 22.51], [4.21, 8.742, 24.321], [3.061, 10.492, 23.895], [7.018, 5.243, 24.274], [8.448, 5.248, 20.382], [9.463, 8.745, 24.318], [7.061, 10.496, 22.315], [3.666, 3.083, 19.674], [0.397, 1.743, 22.788], [0.249, 3.395, 15.07], [5.654, 5.242, 22.796], [9.412, 8.826, 16.587], [3.064, 3.492, 23.892], [1.766, 5.248, 24.271], [3.73, 4.412, 17.488], [7.067, 6.987, 22.313], [5.542, 10.408, 18.887], [9.253, 1.5, 18.336], [4.537, 3.493, 22.502], [4.536, 10.495, 22.51], [9.788, 6.996, 22.505], [1.765, 1.743, 24.261], [9.462, 5.248, 24.321], [1.76, 10.435, 20.16], [3.117, 8.883, 19.961], [8.317, 6.993, 23.898], [5.652, 1.745, 22.799], [9.46, 1.738, 24.316], [8.315, 3.494, 23.903], [2.673, 2.142, 16.187], [1.812, 3.497, 22.308], [1.914, 3.648, 20.27], [7.123, 10.378, 20.202], [7.067, 3.493, 22.316], [2.895, 0.782, 18.587], [9.788, 3.497, 22.512], [0.99, 1.82, 20.62], [9.836, 5.286, 18.8], [9.781, 10.493, 22.5], [7.021, 8.742, 24.266], [7.862, 7.685, 16.068], [1.812, 10.49, 22.308], [1.816, 6.992, 22.308], [7.341, 3.483, 20.208], [9.668, 8.714, 18.799], [4.206, 1.747, 24.32], [4.823, 8.48, 18.688], [3.064, 6.992, 23.896], [3.376, 6.88, 18.396], [4.869, 1.797, 18.649], [7.258, 6.876, 20.213], [8.588, 6.964, 18.436], [0.589, 5.386, 20.624], [0.348, 10.506, 18.682], [0.402, 5.247, 22.794], [5.869, 8.582, 20.598], [1.768, 8.745, 24.265], [1.213, 4.344, 18.534], [0.6, 8.739, 20.574], [8.315, 10.492, 23.897], [7.018, 1.747, 24.276], [2.296, 7.583, 16.658], [5.805, 6.631, 18.764], [4.208, 5.238, 24.315], [0.401, 8.746, 22.79], [5.65, 8.744, 22.796], [0.797, 7.242, 18.355], [5.874, 1.745, 20.586], [3.198, 5.392, 20.379], [7.686, 5.734, 16.061], [6.231, 8.486, 17.008], [10.056, 4.991, 16.764], [8.286, 10.194, 18.562], [3.803, 9.019, 16.97], [1.706, 0.812, 17.005], [1.636, 3.958, 16.606], [5.916, 5.138, 20.73], [10.368, 1.001, 10.864], [0.488, 2.172, 17.459], [8.846, 3.507, 18.663], [0.092, 9.189, 14.808], [0.688, 5.981, 13.191], [4.379, 10.16, 14.368], [1.521, 7.89, 14.781], [5.024, 8.682, 15.369], [3.986, 7.169, 15.185], [6.004, 3.621, 18.695], [8.405, 8.608, 20.423], [1.402, 9.472, 16.593], [2.023, 7.075, 20.059], [8.274, 1.411, 16.629], [8.343, 1.61, 20.197], [6.642, 8.265, 14.574], [2.556, 6.195, 13.7], [8.788, 4.408, 15.393], [7.339, 3.253, 15.268], [4.545, 5.046, 18.962], [9.278, 7.534, 14.366]]}, "run_times": ["melt and quench of 2 cells with the learned potential PET-MAD, 64 runs (170 atoms): 2,002 to 7,638 s each on 4 vCPUs (AMD EPYC, Intel Xeon).", "r²SCAN relaxation, 128 runs (170 atoms): 120 to 1,322 s each on 16 vCPUs (AMD EPYC, Intel Xeon).", "HSE06 single point, 4 runs (170 atoms): 693 to 792 s each on 16 vCPUs (AMD EPYC)."]}